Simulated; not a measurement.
{"formula": "ScRhGa", "space_group": "Pnma", "property": "relaxed structure and formation energy", "method": {"name": "r²SCAN", "program": "dft", "known_error": "On alloys and other crystals with few anions or none in our tests, it missed measured formation enthalpies by 0.05 eV per atom and volumes by 1.5% on average. Its competing phases and elements may have used any of our builds. Put on one zero, their energies agreed within 0.13 meV per atom in nine of ten, but about one magnetic run in fifty ended in another state."}, "notes": ["A learned potential took the relaxation's first steps, and DFT finished it. No distortion of lower symmetry was looked for, except any that an order of spins or orbitals brings, so the crystal may be unstable against one.", "The hull is built from a list of measured and predicted phases of these elements, in the same method. Most of those were relaxed by a learned potential and then loosely by DFT, which in a few left the potential's cell as it was.", "In our tests the cohesive energies of 22 transition metals missed by 0.4 eV per atom on average, and a compound carries its elements' errors in proportion.", "The states at the Fermi level are averaged over about 0.1 eV.", "The formation energy is relative to hcp Sc (ferromagnetic in r²SCAN, unlike the real metal; the moments lower that metal by about 40 meV per Sc atom), fcc Rh and α-Ga."], "values": {"formation_energy_eV_per_atom": -0.924, "energy_above_hull_meV_per_atom": 27, "cohesive_energy_eV_per_atom": 5.03, "band_gap_eV": 0.0, "states_at_fermi_level_per_eV_per_atom": 0.65, "unenhanced_sommerfeld_coefficient_mJ_per_K2_per_mol_of_atoms": 1.54, "density_g_per_cm3": 7.11, "volume_Å3_per_atom": 16.93, "magnetic_order": "none", "dimensions_of_bonding": 3, "is_polar": false, "nearest_neighbours_Å": {"Rh–Ga": 2.49, "Sc–Rh": 2.8}, "neighbours": {"Sc": "6 Rh at 2.80 to 3.30 Å, 6 Ga at 2.92 to 3.21 Å and 4 Sc (2 at 3.41 and 2 at 3.51 Å)", "Rh": "4 Ga (2 at 2.49, 1 at 2.50 and 1 at 2.51 Å), 6 Sc at 2.80 to 3.30 Å and 2 Rh at 3.18 Å", "Ga": "4 Rh (2 at 2.49, 1 at 2.50 and 1 at 2.51 Å) and 6 Sc at 2.92 to 3.21 Å"}, "shortest_distances_of_other_pairs_Å": {"Ga–Ga": 3.85}, "lowest_mixture_of_other_formulas": [{"formula": "Sc6Rh5Ga7", "space_group": "P6_3/mcm", "share_of_atoms": 0.75, "formation_energy_eV_per_atom": -0.919, "structure_is_by_analogy": true}, {"formula": "ScRh2Ga", "space_group": "Fm-3m", "share_of_atoms": 0.167, "formation_energy_eV_per_atom": -1.038, "structure_is_from": "the Materials Project"}, {"formula": "ScRh", "space_group": "Pm-3m", "share_of_atoms": 0.083, "formation_energy_eV_per_atom": -1.075, "structure_is_from": "the Materials Project"}], "energy_above_that_mixture_meV_per_atom": 27}, "structure": {"cell": {"a": 6.642, "b": 4.336, "c": 7.056}, "sites": [["Sc", "4c", 0.0086, 0.25, 0.1957], ["Rh", "4c", 0.3365, 0.25, 0.9421], ["Ga", "4c", 0.21, 0.25, 0.6087]], "relaxed_in": "r²SCAN", "before_relaxation": {"source": "a calculated one from the Alexandria database", "space_group": "Pnma", "cell": {"a": 6.604, "b": 4.367, "c": 7.173}, "sites": [["Sc", "4c", 0.0064, 0.25, 0.1955], ["Rh", "4c", 0.3317, 0.25, 0.9428], ["Ga", "4c", 0.2117, 0.25, 0.6099]]}}, "notes_on_the_results": {"notes": ["Another structure of this formula, one built by analogy with a form of YRhGa, in space group Pnma too but with its atoms arranged differently, lies 8 meV per atom below the crystal. That structure has a formation energy of −0.932 eV per atom and 16.8 Å³ per atom, and is listed with 12 atoms in its primitive cell. On its own mesh of k-points, that structure's gap is zero in r²SCAN.", "No lower state came from starting with parallel or opposed spins."]}, "run_times": {"relaxation_and_ground_state": ["The learned potential PET-MAD, first guess at the structure, which DFT may not use (12 atoms): 10 s on 4 vCPUs (Intel Xeon).", "r²SCAN single point, 10 runs (12 atoms): from 11 s (160 k-points, light settings) to 39 s (160 k-points, spin-polarised, light settings) on 4 vCPUs (Intel Xeon), summing to 4.1 min.", "r²SCAN single point, 3 runs (spin-polarised, light settings): from 17 s (12 atoms, 160 k-points) to 27 s (24 atoms, 96 k-points) on 16 vCPUs (Intel Xeon), summing to 66 s.", "r²SCAN relaxation (12 atoms, 180 k-points, 6 steps): 10 s on 16 vCPUs (Intel Xeon).", "r²SCAN single point with band energies (12 atoms, 224 k-points, bands at 209 k-points): 11 s on 16 vCPUs (Intel Xeon).", "Together these used 40 vCPU-minutes."]}}